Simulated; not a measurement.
{"formula": "LaNi2B2C", "space_group": "I4/mmm", "property": "Bader charges", "method": {"name": "r²SCAN, with Bader's analysis of the density", "program": "our DFT code", "known_error": "In our tests on over 100 crystals, our DFT code's and VASP's mean charges of an element differed by 0.01 e in the median, and by about 0.3 e at most, in perchlorates, where our DFT code's match a calculation with all the electrons."}, "notes": ["A Bader charge is not an oxidation state: in a salt it's usually smaller, and in an alloy it also counts how the atoms share the space.", "Our own script averages the atoms' charges, and gives any maximum of the density on a bond between two like atoms of a non-metal or metalloid to those atoms.", "Electrons between the atoms, as in an electride, count as an atom's unless the density has a maximum there."], "structure": {"cell": {"a": 3.779, "c": 9.776}, "sites": [["La", "2a", 0, 0, 0], ["Ni", "4d", 0, 0.5, 0.25], ["B", "4e", 0, 0, 0.3475], ["C", "2b", 0, 0, 0.5]], "relaxed_in": "r²SCAN", "starting_structure": "a calculated one from the Materials Project"}, "values": {"mean_charges_e": {"La": 1.65, "Ni": -0.11, "B": 0.47, "C": -2.36}, "mean_basin_volumes_Å3": {"La": 18.2, "Ni": 12.1, "B": 6.8, "C": 13.8}}, "ground_state": {"method": "r²SCAN", "program": "our DFT code", "energy_above_hull_meV_per_atom": 3, "magnetic_order": "none"}, "run_times": {"this_property": ["Our DFT code, r²SCAN single point with Bader charges (6 atoms, 1,600 k-points): 23 s on 4 vCPUs (AMD EPYC)."]}}